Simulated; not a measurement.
{"formula": "Cs2MnAuSe4", "space_group": "Amm2", "property": "band gap", "method": {"name": "HSE06, without phonons or spin–orbit coupling, but for the values that name the coupling", "program": "dft", "known_error": "In our tests on 44 magnetic insulators of 3d metals, HSE06 missed the measured gap, mostly an edge of absorption, by 0.7 eV on average, and was usually too wide."}, "notes": ["Whether the gap is direct is judged in the zone of the magnetic cell, which is twice as large as the crystal's primitive cell and folds its bands.", "That is with the moments along c, and is only an estimate, since a magnet's band edges may be other states in the two methods.", "The remaining notes are on the crystal's structure and ground state.", "r²SCAN+rVV10 can choose the wrong magnetic order, or give one to a crystal that really has none."], "structure": {"cell": {"a": 7.185, "b": 6.25, "c": 14.577}, "sites": [["Cs", "2a", 0, 0, 0], ["Cs", "2b", 0.5, 0, 0.3425], ["Mn", "2a", 0, 0, 0.6764], ["Au", "2b", 0.5, 0, 0.6725], ["Se", "4c", 0.2413, 0, 0.5596], ["Se", "4c", 0.2471, 0, 0.7888]], "relaxed_in": "r²SCAN+rVV10", "starting_structure": "a calculated one from the Open Quantum Materials Database"}, "values": {"band_gap_eV": 1.83, "gap_type": "direct", "least_direct_gap_eV": 1.83, "band_gap_with_spin_orbit_eV": 1.82}, "ground_state": {"method": "r²SCAN+rVV10", "program": "dft", "energy_above_hull_meV_per_atom": 109, "band_gap_eV": 1.29, "band_gap_with_spin_orbit_eV": 1.28, "magnetic_order": "antiferromagnetic"}, "notes_on_the_results": {"notes": ["The gap with spin–orbit coupling is HSE06's, less the 0.01 eV that the coupling takes from the gap in r²SCAN+rVV10 on this structure."]}, "run_times": {"this_property": ["HSE06 single point with band energies (16 atoms, 20 k-points, bands at 4 k-points, spin-polarised): 74 s on 32 vCPUs (Intel Xeon)."]}}